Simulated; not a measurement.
{"film": "amorphous InGaZnO₄", "defect": "one added H", "method": "Plane-wave PAW DFT in VASP 6.6.1, with the potentials In_d, Ga_d_GW, Zn, O and H, at 450 eV, in a periodic amorphous cell of about 72 metal atoms, made self-consistent at the one k-point (¼, ¼, ¼). Each run begins with a rough one in PBEsol, which in a charged cell gives a BRMIX warning, as it starts from neutral atoms. Every run is a single point at a structure that r²SCAN relaxed in our DFT code, in a cell that a learned potential had quenched. A defect's structure is a minimum from a search about one site. It needn't be the lowest there, nor its charge the stable one. The cell has one defect for about 100 O, and a uniform background cancels any charge. Its O are matched to the perfect film's by the least movement, which also names any vacant site, and a distance from the defect is from the nearest of that site and its H. r²SCAN and LAK are meta-GGAs, and HSE06 is a screened hybrid. A shift is a core electron's binding energy, as XPS sees it, less its element's mean in the perfect cell. An initial-state shift has no hole, and is that of the depth of r²SCAN's 1s level, for the metals too. A shift with the hole comes from the cost in total energy of taking an electron from one atom's O 1s, In 3d, Ga 2p or Zn 2p shell and out of the cell, while the valence electrons relax, without spin, and the atoms and the other core electrons are held. That cost less the 1s level's depth is set against its mean over eight O, or two atoms of that metal, drawn at random from the perfect cell, and the difference is added to the initial-state shift. A defect's cell is aligned with the perfect one on the levels of the half of the atoms that lie furthest from the defect. The atoms described are any hydroxyl's O, the nearest metal to any H on metal and, where electrons are trapped, the nearby metal or pair of metals whose spheres gain most s electrons in r²SCAN. Beside an H, those must also match the metals that hold the electrons in our DFT code. If that leaves no O or no metal, the most changed one is added, which is that within 4 Å whose 1s level the defect moves most, up or down. In, Ga and Zn count as bonded to O within 2.65, 2.35 and 2.5 Å, and to H within 2.45, 2.2 and 2.25, and H to O within 1.3.", "film's_making": "The film is modelled by 8 cubic, periodic and stoichiometric cells of 168 atoms, with no surface and no hydrogen of their own. A learned potential cooled each from a melt, at 10 K/ps from 1,900 to 700 K, at no pressure. r²SCAN relaxed the cells to zero pressure, though a cube keeps a shear stress of about 1 GPa, and aged them: it put a vacancy (neutral, and +2) or a proton at each O, or a hydride beside each metal atom, relaxed, undid that and relaxed again, and kept any form that was over 0.04 eV lower with no O–O or metal–metal bond. A wider search can still find lower ones. A sputtered or ALD film isn't made so, and its structure may differ.", "known_errors": "An initial-state shift can have the wrong sign beside a defect: in our first 450 or so defects, r²SCAN's hole added 0.4 to 1.0 eV at a hydroxyl, and took 0.3 to 1.0 eV from a metal with trapped electrons, 0.2 ± 0.1 from a hydride's metal and 0.1 ± 0.2 from an O beside a vacancy. Beside a charged defect that was alone, with no free carriers, the shifts would be roughly 0.2 eV higher for each positive charge and lower for each negative one, which can be 100% of them, and that isn't added. The few drawn atoms leave the zero of the shifts with a hole unsure by about 0.04 eV, or 8% of a shift of 0.5 eV. In five defects' cells, a cutoff of 600 eV or four k-points moved r²SCAN's shifts by at most 0.01 eV, or 2% of their mean size. Between gases, such shifts were within about 5% of those of PySCF with all electrons, though each metal had only two or three gases. No larger cell was tried, and no second code has repeated a film.", "lab_check": "Against hydroxyls' measured O 1s shifts in eight crystalline hydroxides and oxyhydroxides, r²SCAN's were 14% (0.16 eV) off on average, mostly too small, which passes our bar of 25%. LAK's and HSE06's were 12% off. In amorphous InGaZnO₄, ZnGa₂O₄ and ZnAl₂O₄, seven separations of O 1s from a metal's line, less the same in that metal's own oxide, were 92% (0.23 eV) off in r²SCAN, which misses that bar, though the sources themselves scatter by 0.1 to 0.3 eV. The shifts of metal–metal bonds in GaSe and InSe had the right sign and were 33% too small, but are too few for a test. No shift at a vacancy or a hydride was checked.", "series": "XPS shifts: added H atoms in amorphous InGaZnO₄", "cell": {"name": "cell 3, site 72", "atoms_with_no_defect": "In24 Ga24 Zn24 O96", "side_Å": 12.92, "film's_density_g/cm³": 5.84}, "charge": "−1", "hydrogen_is": "H on metal", "atoms_within_4_Å_of_the_defect_or_described_below,_by_their_numbers_in_this_cell,_xyz_in_Å": "H 168: 0.00 0.00 0.00; Ga 30: 1.42 0.66 -0.40; Zn 60: 0.37 -1.28 1.13; O 156: -1.91 0.42 1.60; O 140: 1.71 1.55 1.32; O 95: -0.37 -0.32 -2.65; O 72: 2.36 -0.75 -1.22; O 166: 0.07 -2.78 0.00; In 15: 0.29 -2.15 -1.92; O 117: -2.48 -1.44 -0.93; O 165: 1.68 1.88 -1.67; Zn 71: -1.99 2.16 0.79; O 142: 2.38 -1.22 1.66; O 132: -0.12 -1.39 2.93; O 98: -0.80 3.16 -0.69; Zn 55: -2.35 -0.36 -2.51; In 14: -3.20 -1.07 0.96; Zn 66: 0.52 2.44 2.58; O 119: -3.11 1.66 -0.76; Ga 45: 3.06 0.50 1.98", "about_this_form": ["This form came from a search for H on metal, which usually isn't the lowest at this charge: in r²SCAN a hydroxyl beside a metal–metal bond is often lower.", "The film doesn't go back once this defect is undone, so its changes include a lasting rearrangement."], "atoms": [{"line": "O 1s of atom 119", "is": "the most changed O within 4 Å", "neighbours_(and_how_many_O_each_metal_has)": "Ga at 1.81 Å (4 O), Zn at 1.97 Å (5 O), In at 2.10 Å (5 O)", "from_the_defect_Å": 3.6, "in_the_perfect_film": "Ga at 1.86 Å (4 O), Zn at 2.03 Å (5 O), Zn at 2.16 Å (5 O), In at 2.26 Å (6 O)", "moved_from_there_Å": 0.46, "initial-state_shift_in_r²SCAN_eV": -0.25, "of_which_the_change_from_the_perfect_film_eV": -0.41, "shift_with_the_hole_eV": {"r²SCAN": -0.17, "LAK": -0.18, "HSE06": -0.2}}, {"line": "Ga 2p of atom 30", "is": "the nearest metal to an H on metal", "neighbours": "O at 1.79, 1.89 and 1.96 Å; H at 1.61 Å; nearest metal Zn at 2.68 Å", "from_the_defect_Å": 1.61, "in_the_perfect_film": "O at 1.78, 1.84, 1.85 and 1.90 Å; nearest metal Zn at 2.88 Å", "moved_from_there_Å": 0.77, "initial-state_shift_in_r²SCAN_eV": 0.68, "of_which_the_change_from_the_perfect_film_eV": 0.61, "shift_with_the_hole_eV": {"r²SCAN": 0.47, "LAK": 0.48, "HSE06": 0.5}}], "other_atoms_within_4_Å": {"columns": "the atom (and its neighbours), its distance from the defect in Å, its initial-state shift in r²SCAN, and the change in that from the perfect film, in eV", "rows": ["Zn 60 (3 O and 1 H, was 4 O) 1.75 0.42 0.64", "O 156 (In2Zn, was In2Zn2) 2.53 -0.43 -0.09", "O 140 (Ga2Zn, was GaZn3) 2.66 0.61 0.15", "O 95 (InGaZn, was InGa2Zn) 2.70 0.02 -0.38", "O 72 (In2GaZn) 2.76 0.13 0.10", "O 166 (In2Zn) 2.78 -0.26 0.03", "In 15 (5 O) 2.90 -0.15 0.08", "O 117 (InGaZn) 3.01 -0.06 -0.04", "O 165 (Ga3) 3.03 0.22 0.17", "Zn 71 (5 O) 3.04 -0.36 -0.44", "O 142 (InGaZn2) 3.15 0.00 -0.04", "O 132 (In2Zn2) 3.25 -0.48 0.03", "O 98 (In2GaZn) 3.34 -0.02 0.01", "Zn 55 (4 O, was 5 O) 3.46 0.04 -0.04", "In 14 (5 O) 3.51 -0.05 -0.01", "Zn 66 (4 O) 3.59 0.14 -0.20", "Ga 45 (4 O) 3.68 0.20 0.26"]}, "initial-state_shifts_in_r²SCAN_of_the_cell's_96_O": {"mean_change_from_the_perfect_film_of_the_11_within_4_Å_eV": -0.04, "greatest_eV": {"here": 0.82, "at_the_same_sites_in_the_perfect_film": 1.0}, "number_over_+0.8_eV": {"here": 1, "at_the_same_sites_in_the_perfect_film": 2}}, "rough_addition_to_the_shifts_beside_the_defect_if_it_were_alone,_with_no_background_or_free_carriers,_as_a_point_charge_in_the_film's_calculated_static_permittivity_eV": -0.2, "mean_seconds_for_one_hole_on_16_vCPUs,_with_the_last_two_starting_from_r²SCAN's_orbitals": {"the start in PBEsol": 313, "r²SCAN": 477, "LAK": 572, "HSE06": 2980}, "run_times": ["r²SCAN ground state, with core levels and field gradients, in VASP, 2 runs (168 to 169 atoms): 440 to 858 s each on 16 vCPUs (AMD EPYC, Intel Xeon).", "single points with a core hole in r²SCAN, then LAK, then HSE06, in VASP, 2 runs (169 atoms): 3,556 to 5,130 s each on 16 vCPUs (AMD EPYC, Intel Xeon).", "LAK ground state, with core levels and field gradients, in VASP (169 atoms): 1,031 s on 16 vCPUs (Intel Xeon).", "HSE06 ground state, with core levels and field gradients, in VASP (169 atoms): 4,510 s on 16 vCPUs (Intel Xeon)."]}